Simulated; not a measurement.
{"formula": "InGaS3", "space_group": "Cmc2_1", "property": "point defect", "of": {"defect": "S on In's site"}, "method": {"name": "r²SCAN+rVV10 supercell at one k-point, searched from several starting structures in PBEsol, corrected for its size, and set against HSE06's band edges", "program": "VASP 6.6.1, with our DFT code for the band edges and the permittivity, and pydefect 0.10.1 for the correction", "known_error": "This sort of defect wasn't checked systematically, but donors' levels deeper than 0.1 eV were 0.4 eV from measured ones on average, and anion vacancies' 0.6 eV, and localised holes were up to 0.8 eV too deep; formation energies were 0.5 eV off for Schottky and Frenkel pairs, nearly all in halides, and a like calculation of neutral oxygen vacancies was 0.8 eV off."}, "notes": ["The remaining notes are on the crystal's structure and ground state.", "The gap in r²SCAN+rVV10 is typically 20 to 30% too narrow, by our tests."], "caution": "Some of these results are doubtful; see the notes after them.", "structure": {"cell": {"a": 3.763, "b": 19.235, "c": 6.157}, "sites": [["In", "4a", 0, 0.1667, 0], ["Ga", "4a", 0, 0.3856, 0.0555], ["S", "4a", 0, 0.0646, 0.7064], ["S", "4a", 0, 0.2797, 0.2402], ["S", "4a", 0, 0.3969, 0.6948]], "relaxed_in": "r²SCAN+rVV10", "starting_structure": "a calculated one from the Materials Project"}, "values": {"host_band_gap_eV": 2.77, "stable_charges": [1, 0, -1], "transition_levels": [{"charges": "+1/0", "above_valence_band_eV": null, "below_conduction_band_eV": null}, {"charges": "0/-1", "above_valence_band_eV": 1.39, "below_conduction_band_eV": 1.39, "kind": "hole localised at the defect"}], "formation_energy_with_fermi_level_at_valence_band_top_eV": {"+1": 0.8, "0": 1.62, "-1": 3.0}, "formation_energy_with_fermi_level_in_mid_gap_eV": 1.62, "growth_for_these_energies": {"favours_the_defect": "most", "chemical_potentials_from_elements_at_0_K_eV": {"S": 0.0, "In": -1.98}, "in_equilibrium_with": ["elemental S", "solid Ga₂S₃ from the Materials Project"]}, "opposite_growth": {"chemical_potentials_from_elements_at_0_K_eV": {"S": -1.05, "In": -0.36}, "in_equilibrium_with": ["solid GaS from the Materials Project", "solid InS from the Materials Project"], "adds_to_formation_energy_eV": 2.67}, "unpaired_electrons": {"+1": 0, "0": 1, "-1": 0}, "capture_of_a_carrier": {"charge_before": 0, "captures": "electron", "zero_phonon_line_eV": 1.38, "relaxation_energy_eV": 0.68, "mean_phonon_energy_meV": 25, "huang_rhys_factor": 27.8, "classical_barrier_to_nonradiative_capture_eV": 0.18, "emission_peak_if_radiative_eV": 0.7, "emission_width_at_300_K_eV": 0.46}}, "ground_state": {"method": "r²SCAN+rVV10", "program": "our DFT code", "energy_above_hull_meV_per_atom": 0, "magnetic_order": "none"}, "notes_on_the_results": {"notes": ["Charges from +3 to −1 were calculated, in a supercell of 50 atoms whose images lie 9.7 Å apart. There, at one mean-value k-point, away from Γ, VASP relaxed a range of defect structures with PBEsol, and then, with r²SCAN+rVV10, the best at each charge that the defect held. A relaxation stops, often at its first step in the second functional, once it is predicted to gain under 4 meV more in the first or 8 meV in the second, and that gain is counted. One that runs out of steps may have up to 50 meV left. The size correction (after Kumagai and Oba) uses a static permittivity of 6.7 to 12.6 by axis.", "Aligned by the mean electrostatic potential, HSE06's valence-band top lies 0.38 eV below r²SCAN+rVV10's, and its conduction-band bottom 0.14 eV above r²SCAN+rVV10's, whose gap is 2.26 eV with the supercell's settings. Unless it is said below, a deep level stays put while those edges move, so its depth changes by that edge's shift.", "The level (+1/0) isn't settled, since if the localised hole comes out too deep, it comes out too near the valence band. The crossing (+1/−1) doesn't depend on that, and lies 1.10 eV above the valence-band top. At the level (0/−1) the hole is localised on a pair of S that were 3.68 Å apart. Its energy is taken from the orbital that it empties, in the distorted cell with that orbital filled, since r²SCAN would spread it out, and moves with the valence-band top from r²SCAN to HSE06.", "At a charge of +1, it has 3 S at 2.13 to 2.19 Å, where In had 6 S at 2.54 to 2.68 Å (of which 3 S are now 3.00 to 3.09 Å away), and lies 0.6 Å off the site. At a charge of −1, it has 3 S at 2.08 to 2.80 Å, where In had 6 S at 2.54 to 2.68 Å (of which 3 S are now 3.43 to 3.68 Å away), and lies 1.2 Å off the site. At a charge of 0 the defect has the localised hole. It is shared by two S, which close from 3.68 to 2.96 Å and hold 37% of its orbital each.", "At a charge of 0 the defect can capture an electron from the conduction-band bottom, which frees 1.38 eV. The atoms then move, by 5.8 amu^½ Å in mass-weighted distance, and give 0.68 eV to phonons, so the emission peaks at 0.70 eV. Of that relaxation, 0.13 eV is the correction for the cell's size, mostly for the ions' polarisation beyond it. The motion and its forces are only those within the cell. By the forces that set off that motion, the phonons' mean energy is 25 meV, and so the Huang–Rhys factor is 28. That makes the band 0.30 eV wide at half its height in the cold, and 0.46 eV at 300 K. The two states' parabolas cross 0.18 eV up, which is the classical barrier to capture without light. Any error in HSE06's gap passes into these energies. Stiff modes rule the phonons' mean energy, so the Huang–Rhys factor is a lower bound. In our tests in GaN, this method's emission peaks were 0.15 to 0.9 eV too low.", "Its structures include those of a second search, for the crystal's doping limits, which chooses its own starting structures and charges. That search found the best at a charge of +1. Each of those new best structures, as PBEsol had it, was also relaxed at the charges beside its own, which gave no clearly lower state in which the defect holds its charge. Such a structure was kept in place of the first search's only if r²SCAN+rVV10 put it over 0.05 eV lower, both with and without the size correction and the band edges' moves. As a check, the structure that traps the hole was relaxed in r²SCAN+rVV10 without it, at a charge of −1. It ended level with the state that is counted.", "These numbers aren't settled, and are only for information. Counted from the valence-band top, the runs put the level (+1/0) at 0.82 eV.", "The charge 0 is stable by only 0.28 eV, which is within this method's error, so it may not be stable at all. Only the nearest neighbours are listed, so longer bonds may be left out. HSE06 often makes so wide a gap too narrow, by a few tenths of an eV or, in the widest, by over 2 eV, so levels may lie further from one edge or both than is given, and one just inside the true gap may be missed. The edges' error also passes into the formation energies of charged states, and of those with a shallow or localised carrier."]}, "run_times": {"this_property": ["Our DFT code, r²SCAN single point, 2 runs (10 atoms): 9 s (40 k-points) and 22 s (200 k-points) on 4 vCPUs (AMD EPYC).", "Our DFT code, r²SCAN single point with band energies, 3 runs (10 atoms): from 12 s (40 k-points, bands at 14 k-points) to 25 s (40 k-points, bands at 63 k-points) on 4 vCPUs (AMD EPYC), summing to 50 s.", "Our DFT code, HSE06 single point with band energies (10 atoms, 48 k-points, bands at 4 k-points): 66 s on 16 vCPUs (AMD EPYC).", "Our DFT code, r²SCAN DFPT Γ-point phonons, permittivity and Born charges with their ground state (10 atoms, 60 k-points, further k-points of its own for the field's response): 38 s on 16 vCPUs (AMD EPYC).", "pydefect, finite-size charge corrections, 30 runs: 2 to 4 s each on 4 vCPUs, summing to 69 s.", "A calculation may also rest on runs that weren't added for it.", "Its runs, timed or not, include those on the perfect crystal, and any on an element, but not those behind its hull of competing phases."]}}